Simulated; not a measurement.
{"formula": "Ge", "space_group": "P6_3/mmc", "property": "vacancy", "of": {"defect": "Ge vacancy", "charge": 0}, "method": {"name": "r²SCAN supercell, relaxed in a fixed cell", "program": "dft", "known_error": "In 25 pure metals the vacancy's energy was 0.3 eV from the measured one on average and up to 1.1 eV off, and five vacancies other than O's in compounds with a gap were 0.2 to 1.1 eV too low; no alloy or metallic compound was checked, and of magnetic compounds only two oxides, whose O vacancies were 0.3 and 0.9 eV too high."}, "notes": ["Only the neutral defect was calculated, though in a crystal with a gap a charged one may cost less."], "caution": "The crystal's structure or ground state is in some doubt; see the notes after the results.", "values": {"formation_energy_with_its_atom_put_in_its_element_eV": null, "element_as": null, "change_of_net_moment_muB": null}, "structure": {"cell": {"a": 3.996, "c": 6.603}, "sites": [["Ge", "4f", "1/3", "2/3", 0.063]], "relaxed_in": "r²SCAN", "starting_structure": "a calculated one from the Materials Project"}, "ground_state": {"method": "r²SCAN", "program": "dft", "energy_above_hull_meV_per_atom": 16, "magnetic_order": "none"}, "notes_on_the_results": {"notes": ["Its energy isn't settled. The electrons or holes that it frees crowd the bands of so small a supercell, which can make its energy far too high. In a supercell of 48 atoms that repeats every 10.4 Å, the calculation gave 2.12 eV for the vacancy, against Ge (space group Fd-3m). That is after 0.69 eV was taken off, by an estimate, for electrons or holes that crowd the bands. A lone vacancy's energy in this crystal may be very different, so nothing here counts as a value. A learned potential (PET-OMat) gave DFT its first guess.", "The remaining notes are on the crystal's structure and ground state.", "Another structure of this formula, a measured one (COD 9011999) in space group Fd-3m, lies 15 meV per atom below the crystal.", "In r²SCAN, a gap as narrow as this crystal's is often half the real one, or less."]}, "run_times": {"this_property": ["The learned potential PET-OMat, relaxations of a supercell with a vacancy (47 atoms, 1 defect position): 24 s on 16 vCPUs (Intel Xeon).", "r²SCAN relaxation in a fixed cell, 3 runs (3×3×3 k-mesh): from 40 s (47 atoms, 5 steps) to 69 s (48 atoms, 4 steps) on 16 vCPUs (AMD EPYC), summing to 2.5 min.", "r²SCAN single point, 3 runs: from 22 s (4 atoms, 2,100 k-points) to 1.9 min (47 atoms, 175 k-points) on 16 vCPUs (AMD EPYC), summing to 2.8 min.", "r²SCAN single point (4 atoms, 324 k-points): 7 s on 4 vCPUs (AMD EPYC).", "Together these used 92 vCPU-minutes.", "Its runs, timed or not, include those on the perfect crystal, but not any shared ones behind its element's energy."]}}